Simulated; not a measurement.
{"formula": "TiPdCuAl", "space_group": "F-43m", "property": "band gap", "method": {"name": "HSE06, without phonons or spin–orbit coupling", "program": "dft", "known_error": "In our tests HSE06 closed several narrow gaps, of up to 0.3 eV, and an optical one of 0.75 eV. A zero can also be false where the real crystal has a lower symmetry."}, "structure": {"cell": {"a": 6.106}, "sites": [["Ti", "4a", 0, 0, 0], ["Pd", "4c", 0.25, 0.25, 0.25], ["Cu", "4d", 0.75, 0.75, 0.75], ["Al", "4b", 0.5, 0.5, 0.5]], "relaxed_in": "r²SCAN", "starting_structure": "a calculated one from the Alexandria database"}, "values": {"band_gap_eV": 0.0}, "ground_state": {"method": "r²SCAN", "program": "dft", "energy_above_hull_meV_per_atom": 0, "band_gap_eV": 0.0, "magnetic_order": "none"}, "run_times": {"this_property": ["HSE06 single point with band energies (4 atoms, 7×7×7 k-mesh, bands at 7 k-points): 16 s on 16 vCPUs (AMD EPYC)."]}}